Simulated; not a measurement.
{"material": "amorphous SiO₂/largely crystalline HfO₂ with an oxide layer of 75% B and 25% Ag", "family": "dipole layers between amorphous silica and largely crystalline hafnia", "design": {"dopant": "Ag", "codopant": "B", "share": 75}, "added_cations_1e14_per_cm2": {"Ag": 1.81, "B": 5.44}, "method": "Learned potentials made this structure. NEP89 quenched the two films, and PET-MAD relaxed them, and then, with every mass set to 25 u, melted the middle of the stack at 5000 K, held it at 3200 K for 4.5 ps, cooled it to 1400 K in 9 ps and then to 100 K, and relaxed it. r²SCAN at 500 eV (PAW, Γ point, dipole correction) then relaxed it for up to 12 steps, towards 0.12 eV/Å. Atoms tagged 0 stayed where the potentials put them, and those tagged 2 moved as one body. The undoped stacks' and crystalline oxides' values were calculated beforehand in the DFT code, with the same PAW files. A threshold shift is the vacuum step of a blank, which is the same stack with a layer of HfO₂, less this stack's.", "check_against_measurements": "This method missed its check: for six elements, differences between mean shifts were 0.32 V off, where 0.25 was allowed and predicting no change gives 0.44. That supports a large change's direction, and not its size. The other quantities are unchecked. No measured shift was compared for Ag. No measured shift was compared for B.", "limits": "There is no silicon channel, gate metal or fixed charge, and the layer was put at the interface by hand. The potentials have no explicit long-range electrostatics. PET-MAD's energies favour large dipoles more than r²SCAN's do, so it probably exaggerates differences between layers. The slab's free faces can set its gap. The melt's height is fixed by an assumed volume for each oxide, which the added thickness mostly repeats.", "note": "This is one small glass. Its step scatters from glass to glass by 0.6 to 1.2 V, depending on the layer, so only the mean of many is a prediction. A state's shares are as the DFT code divides it among the atoms, and another division would give other shares.", "zero_of_the_shifts": "The blank only adds HfO₂ to HfO₂, which should shift nothing, yet its vacuum step lies 0.26 ± 0.05 V from that of the stack with no layer, for an unknown cause. So the zero of these shifts is unsure by about that much, and those from the blank were mostly more negative than the measured ones.", "threshold_shift_of_all_cells_V": {"mean": -0.613, "standard_error": 0.095, "cells": 127, "mean_from_the_stack_with_no_layer": -0.352}, "r2SCAN": {"vacuum_step_hafnia_less_silica_eV": -0.166, "slab_gap_eV": 3.635, "highest_filled_state_shares": {"O": 0.53, "Si": 0.0, "Hf": 0.03, "B": 0.01, "Ag": 0.43}, "lowest_empty_state_shares": {"O": 0.63, "Si": 0.2, "Hf": 0.01, "B": 0.01, "Ag": 0.15}, "threshold_shift_V": -0.889, "largest_force_left_eV_per_angstrom": 0.113, "dopants": {"Ag": {"effective_coordination_number": 3.61, "oxygen_bond_angstrom": 2.337, "share_of_its_oxygens_on_Si": 0.38, "share_of_its_oxygens_on_Hf": 0.62}, "B": {"effective_coordination_number": 2.98, "oxygen_bond_angstrom": 1.365, "share_of_its_oxygens_on_Si": 0.07, "share_of_its_oxygens_on_Hf": 0.64}}, "Si_O_Si_bridges": 46, "oxygens_on_one_Si": 4, "O_O_bonds": 0}, "structure_from_the_learned_potentials": {"cell_angstrom": [10.5, 10.5, 29.0], "elements": "O Si O O O Si Si Si Si O O Si O O Si O O Si O O O Si O O O O O Si Si Si O O O O O Si O Si O Si O O O Si Si O O O Si Si O O Si O Si O O O O O O Si O O Si O O O O O O Si Hf O O Hf O Hf O Hf O O Hf O Hf O O O O O Hf Hf Hf O O Hf O O O Hf O Hf O Hf O O O O Hf Hf Hf Hf O Hf O O O Hf O O O O O Hf O Hf O O O O Hf O O O O Hf O O O O O Hf O O O B B Ag O O O O B B O O O B Ag B O O", "tags": "000101101000011110101101111000110100010111000001100111101000011001010111222211211122221111112221221122221111221112222112212122111112211121222211111111111111111111", "positions_angstrom": [[9.705, 2.914, 5.492], [5.353, 4.503, 6.903], [2.316, 9.972, 6.017], [6.207, 3.726, 10.788], [0.91, 6.389, 7.833], [9.311, 6.069, 12.175], [4.676, 0.133, 11.938], [0.956, 6.766, 6.233], [1.673, 7.156, 11.87], [6.154, 0.969, 8.098], [7.594, 1.298, 5.93], [10.492, 2.656, 8.642], [0.578, 3.699, 7.547], [8.049, 8.732, 10.294], [4.938, 2.745, 11.036], [1.643, 7.298, 10.251], [9.327, 0.436, 9.699], [9.18, 1.547, 6.269], [5.099, 10.129, 10.421], [6.654, 5.392, 6.524], [1.222, 3.606, 11.894], [2.158, 9.926, 13.273], [1.204, 1.643, 9.02], [0.698, 0.041, 13.45], [8.311, 6.734, 13.316], [5.345, 1.609, 12.112], [9.278, 4.476, 12.263], [7.882, 5.614, 7.529], [3.874, 9.891, 6.553], [2.011, 6.292, 9.018], [0.214, 6.792, 12.474], [6.41, 6.364, 10.144], [5.508, 2.968, 6.386], [2.613, 5.865, 12.164], [10.183, 0.298, 5.919], [0.75, 9.684, 6.482], [4.953, 0.424, 5.851], [7.797, 7.2, 9.808], [9.308, 1.839, 7.867], [2.442, 4.485, 11.329], [8.88, 10.043, 12.332], [3.767, 3.655, 11.606], [0.666, 5.363, 5.41], [6.073, 1.426, 6.533], [3.725, 6.947, 6.716], [9.153, 5.271, 6.684], [5.13, 4.514, 8.524], [2.2, 4.841, 9.744], [10.161, 3.29, 11.624], [10.303, 4.247, 6.226], [4.221, 5.457, 6.258], [9.932, 3.284, 10.018], [0.452, 0.156, 9.358], [0.426, 9.614, 10.68], [6.321, 4.798, 9.605], [3.804, 10.355, 8.118], [9.76, 1.939, 12.373], [2.442, 7.147, 5.78], [4.506, 8.368, 6.479], [0.769, 9.697, 8.116], [0.193, 8.203, 6.016], [9.244, 9.749, 10.791], [5.207, 9.668, 13.111], [7.91, 7.113, 8.18], [4.909, 0.551, 9.067], [2.21, 8.396, 12.729], [7.689, 4.542, 8.75], [4.421, 1.977, 9.702], [3.37, 6.848, 8.312], [3.067, 0.265, 12.199], [8.943, 6.432, 10.648], [9.692, 0.62, 13.312], [0.928, 6.56, 23.151], [0.92, 2.557, 21.583], [0.928, 5.083, 21.767], [4.426, 1.306, 23.164], [0.572, 0.676, 16.33], [2.142, 10.229, 16.936], [2.678, 5.409, 23.583], [0.817, 1.465, 19.729], [3.033, 4.244, 19.996], [4.732, 6.382, 18.528], [6.176, 3.969, 22.057], [6.178, 0.157, 23.59], [0.924, 1.302, 23.163], [7.924, 10.336, 21.769], [6.029, 3.763, 19.895], [3.878, 5.209, 15.731], [2.77, 8.414, 19.983], [7.654, 8.6, 17.555], [3.556, 6.446, 19.953], [4.173, 2.582, 19.446], [7.927, 6.558, 23.154], [4.423, 7.806, 21.576], [0.926, 10.338, 21.762], [6.255, 5.009, 18.106], [2.675, 2.599, 23.538], [7.921, 2.559, 21.578], [2.86, 9.905, 14.766], [9.271, 1.441, 16.539], [6.179, 7.849, 23.531], [7.926, 1.307, 23.162], [4.427, 10.334, 21.774], [2.676, 3.967, 22.062], [9.626, 3.215, 15.849], [1.491, 8.362, 17.189], [5.815, 1.285, 19.224], [10.407, 5.203, 16.873], [6.176, 9.22, 22.059], [9.675, 9.223, 22.048], [4.811, 9.122, 15.05], [0.215, 5.013, 18.806], [1.252, 10.272, 18.781], [4.427, 6.553, 23.158], [2.67, 7.852, 23.529], [9.669, 2.603, 23.54], [7.922, 7.808, 21.569], [0.931, 8.233, 19.179], [2.75, 1.43, 20.092], [9.677, 5.414, 23.581], [4.426, 5.082, 21.768], [7.675, 3.581, 17.802], [9.677, 7.854, 23.518], [6.128, 10.134, 18.096], [4.423, 2.555, 21.578], [2.675, 9.22, 22.054], [4.533, 3.75, 17.569], [7.344, 6.128, 19.21], [1.795, 6.247, 19.0], [9.457, 1.429, 18.785], [8.105, 7.857, 19.469], [9.678, 0.159, 23.579], [6.176, 5.407, 23.582], [9.623, 3.823, 19.974], [9.862, 6.8, 19.074], [7.706, 2.362, 19.269], [2.672, 0.157, 23.582], [6.429, 9.115, 19.806], [7.926, 5.086, 21.766], [0.928, 7.808, 21.565], [6.173, 2.6, 23.533], [9.674, 3.971, 22.062], [4.443, 9.799, 16.949], [9.688, 9.129, 19.983], [9.148, 5.285, 14.885], [3.675, 4.159, 16.597], [2.114, 2.684, 17.388], [1.929, 6.504, 16.131], [8.488, 7.454, 15.632], [8.895, 0.731, 14.671], [1.115, 2.956, 18.294], [6.761, 9.126, 15.495], [4.977, 6.066, 15.656], [9.714, 4.548, 15.91], [2.407, 3.656, 16.46], [6.162, 5.773, 16.188], [4.653, 7.226, 14.991], [7.643, 8.366, 16.204], [7.107, 8.567, 12.944], [8.623, 6.499, 14.682], [2.953, 1.621, 17.527], [7.473, 0.867, 17.357]]}, "structure_after_r2SCAN": {"cell_angstrom": [10.5, 10.5, 29.0], "elements": "O Si O O O Si Si Si Si O O Si O O Si O O Si O O O Si O O O O O Si Si Si O O O O O Si O Si O Si O O O Si Si O O O Si Si O O Si O Si O O O O O O Si O O Si O O O O O O Si Hf O O Hf O Hf O Hf O O Hf O Hf O O O O O Hf Hf Hf O O Hf O O O Hf O Hf O Hf O O O O Hf Hf Hf Hf O Hf O O O Hf O O O O O Hf O Hf O O O O Hf O O O O Hf O O O O O Hf O O O B B Ag O O O O B B O O O B Ag B O O", "tags": "000101101000011110101101111000110100010111000001100111101000011001010111222211211122221111112221221122221111221112222112212122111112211121222211111111111111111111", "positions_angstrom": [[9.705, 2.914, 5.492], [5.353, 4.503, 6.903], [2.316, 9.972, 6.017], [6.23, 3.707, 10.773], [0.91, 6.389, 7.833], [9.324, 5.991, 12.166], [4.774, 0.096, 11.917], [0.956, 6.766, 6.233], [1.677, 7.12, 11.862], [6.154, 0.969, 8.098], [7.594, 1.298, 5.93], [10.492, 2.656, 8.642], [0.578, 3.699, 7.547], [8.118, 8.695, 10.302], [4.966, 2.727, 11.038], [1.629, 7.283, 10.245], [9.333, 0.412, 9.695], [9.18, 1.547, 6.269], [5.173, 10.116, 10.387], [6.654, 5.392, 6.524], [1.263, 3.549, 11.848], [2.271, 9.871, 13.253], [1.204, 1.643, 9.02], [0.823, 0.009, 13.418], [8.327, 6.598, 13.324], [5.401, 1.59, 12.095], [9.317, 4.402, 12.252], [7.882, 5.614, 7.529], [3.874, 9.891, 6.553], [2.011, 6.292, 9.018], [0.212, 6.754, 12.442], [6.411, 6.362, 10.139], [5.508, 2.968, 6.386], [2.614, 5.832, 12.144], [10.183, 0.298, 5.919], [0.75, 9.684, 6.482], [4.953, 0.424, 5.851], [7.816, 7.175, 9.815], [9.308, 1.839, 7.867], [2.468, 4.456, 11.307], [8.969, 9.98, 12.35], [3.807, 3.655, 11.594], [0.666, 5.363, 5.41], [6.073, 1.426, 6.533], [3.725, 6.947, 6.716], [9.153, 5.271, 6.684], [5.13, 4.514, 8.524], [2.217, 4.834, 9.723], [10.202, 3.229, 11.615], [10.303, 4.247, 6.226], [4.221, 5.457, 6.258], [9.93, 3.269, 10.012], [0.462, 0.158, 9.357], [0.478, 9.623, 10.668], [6.323, 4.794, 9.608], [3.804, 10.355, 8.118], [9.835, 1.859, 12.336], [2.442, 7.147, 5.78], [4.506, 8.368, 6.479], [0.769, 9.697, 8.116], [0.193, 8.203, 6.016], [9.296, 9.728, 10.798], [5.356, 9.631, 13.055], [7.91, 7.113, 8.18], [4.909, 0.551, 9.067], [2.242, 8.347, 12.704], [7.689, 4.542, 8.75], [4.415, 1.964, 9.709], [3.37, 6.848, 8.312], [3.166, 0.194, 12.158], [8.932, 6.354, 10.641], [9.806, 0.56, 13.31], [1.239, 6.462, 23.019], [1.23, 2.46, 21.451], [1.238, 4.985, 21.635], [4.737, 1.208, 23.031], [0.79, 0.577, 16.266], [2.381, 10.143, 16.847], [2.988, 5.311, 23.451], [1.137, 1.345, 19.632], [3.349, 4.151, 19.863], [5.05, 6.243, 18.395], [6.486, 3.871, 21.925], [6.488, 0.059, 23.457], [1.235, 1.204, 23.03], [8.234, 10.238, 21.636], [6.354, 3.689, 19.745], [4.217, 5.067, 15.565], [3.089, 8.302, 19.839], [7.888, 8.538, 17.457], [3.88, 6.344, 19.822], [4.481, 2.499, 19.314], [8.237, 6.46, 23.021], [4.733, 7.708, 21.443], [1.237, 10.24, 21.629], [6.599, 4.892, 17.942], [2.985, 2.501, 23.405], [8.232, 2.461, 21.445], [3.044, 9.819, 14.699], [9.536, 1.42, 16.51], [6.489, 7.751, 23.399], [8.236, 1.209, 23.029], [4.738, 10.236, 21.642], [2.987, 3.869, 21.929], [10.017, 3.13, 15.694], [1.781, 8.257, 17.07], [6.099, 1.192, 19.161], [10.718, 5.13, 16.748], [6.486, 9.123, 21.927], [9.986, 9.125, 21.915], [5.016, 9.04, 14.999], [0.521, 4.918, 18.682], [1.556, 10.153, 18.696], [4.737, 6.456, 23.026], [2.98, 7.754, 23.396], [9.979, 2.505, 23.407], [8.232, 7.711, 21.436], [1.238, 8.117, 19.064], [3.065, 1.339, 19.962], [9.988, 5.316, 23.449], [4.736, 4.984, 21.636], [8.013, 3.438, 17.645], [9.987, 7.756, 23.386], [6.378, 10.051, 18.035], [4.733, 2.457, 21.446], [2.985, 9.122, 21.921], [4.873, 3.623, 17.413], [7.675, 6.03, 19.022], [2.108, 6.136, 18.879], [9.768, 1.361, 18.698], [8.411, 7.763, 19.344], [9.988, 0.061, 23.447], [6.487, 5.309, 23.449], [9.905, 3.756, 19.846], [10.163, 6.704, 18.943], [8.001, 2.264, 19.178], [2.982, 0.059, 23.45], [6.72, 9.014, 19.709], [8.236, 4.988, 21.634], [1.239, 7.71, 21.432], [6.484, 2.502, 23.4], [9.985, 3.873, 21.93], [4.685, 9.719, 16.871], [9.986, 9.035, 19.851], [9.328, 5.195, 14.839], [3.998, 4.045, 16.461], [2.391, 2.607, 17.275], [2.262, 6.383, 16.044], [8.755, 7.398, 15.575], [9.033, 0.673, 14.674], [1.404, 2.867, 18.19], [6.974, 9.014, 15.384], [5.279, 5.962, 15.52], [10.017, 4.464, 15.798], [2.711, 3.583, 16.361], [6.486, 5.697, 16.024], [4.902, 7.143, 14.912], [7.876, 8.297, 16.116], [7.205, 8.443, 12.916], [8.769, 6.395, 14.668], [3.215, 1.529, 17.393], [7.754, 0.756, 17.327]]}, "run_times": ["melt and quench of 2 cells with the learned potential PET-MAD, 64 runs (162 atoms): 2,825 to 5,617 s each on 4 vCPUs (AMD EPYC, Intel Xeon).", "r²SCAN relaxation, 127 runs (162 atoms): 125 to 1,172 s each on 16 vCPUs (AMD EPYC, Intel Xeon).", "HSE06 single point, 4 runs (162 atoms): 470 to 717 s each on 16 vCPUs (AMD EPYC, Intel Xeon)."]}